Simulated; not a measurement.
{"formula": "Li3Ce3InS8", "space_group": "R-3m", "property": "band gap", "method": {"name": "HSE06, without phonons or spin–orbit coupling", "program": "dft", "known_error": "We have no test on such magnets, and in our tests on 44 magnetic insulators of 3d metals HSE06 missed the measured gap by 0.7 eV on average."}, "notes": ["Whether the gap is direct is judged in the zone of the magnetic cell, which is twice as large as the crystal's primitive cell and folds its bands.", "HSE06 with spin–orbit coupling isn't set up here for magnets.", "Spin–orbit coupling, which is left out, splits a partly filled f shell, and may change this gap markedly.", "The remaining notes are on the crystal's structure and ground state.", "r²SCAN leaves the 4f electron of trivalent Ce at the Fermi level, which can make an insulator a metal. A partly filled 4f shell has several states in r²SCAN, and a calculation can end in one that is up to 0.1 eV per atom above the lowest.", "r²SCAN can give a metal moments that are too large, or that the real one lacks, and can choose the wrong order."], "caution": "The crystal's structure or ground state is in some doubt; see the notes after the results.", "structure": {"cell": {"a": 8.01, "c": 18.445}, "sites": [["Li", "9d", 0.5, 0, 0.5], ["Ce", "9e", 0.5, 0, 0], ["In", "3a", 0, 0, 0], ["S", "6c", 0, 0, 0.2483], ["S", "18h", 0.1583, 0.8417, 0.0818]], "relaxed_in": "r²SCAN", "starting_structure": "a calculated one from the Alexandria database"}, "values": {"band_gap_eV": 1.26, "gap_type": "direct", "least_direct_gap_eV": 1.26, "band_gap_with_spin_orbit_eV": null, "sizes_of_the_largest_moments_within_atomic_spheres_μB": {"Ce": 0.98}}, "ground_state": {"method": "r²SCAN", "program": "dft", "energy_above_hull_meV_per_atom": 72, "band_gap_eV": 0.0, "magnetic_order": "antiferromagnetic", "kind_of_order_is_decided_in_this_method": false}, "notes_on_the_results": {"notes": ["The structure was relaxed as a metal's, since r²SCAN leaves it no gap.", "The remaining notes are on the crystal's structure and ground state.", "The magnetic order is undecided, since the lowest states are too close to rank with confidence.", "The magnetic order is in doubt, since the runs that ranked the orders may have filled the orbitals differently.", "The ground state's Fermi level lies less than 0.1 eV above a gap of about 0.9 eV, with 4 electrons between them for every 30 atoms, and less than 0.1 eV below a gap of about 0.8 eV, with 2 holes between them for every 30 atoms."]}, "run_times": {"this_property": ["HSE06 single point with band energies, 2 runs (30 atoms, 18 k-points, spin-polarised): 56 min (bands at 9 k-points) and 58 min (bands at 7 k-points) on 32 vCPUs (Intel Xeon)."]}}